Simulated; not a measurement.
{"conductor": "Cu2Al3 (D513)", "space_group": "P-3m1 (164)", "shape": "a free-standing wire along [10-10]", "atoms_in_the_bare_cut's_repeat": "Al9Cu6", "nominal_diameter_nm_at_r²SCAN's_lattice": 0.62, "series": ["The wires of Cu2Al3 (D513) along [10-10]"], "about": "The ballistic conductance counts the channels that are open along the current, with the atoms at rest. It's the most that this perfect periodic structure could pass, with ideal contacts, and isn't a resistivity: a real line conducts far less once it's longer than a mean free path, and roughness can scatter its surface's states most.", "method": "Plane-wave PAW DFT in VASP, in r²SCAN, PBEsol and RPBE, at 450 eV, with the datasets Al and Cu, about 11 Å of vacuum and no dipole correction. The structure is r²SCAN's, and in PBEsol and RPBE it's scaled evenly to that method's own bulk volume, without being relaxed again. The self-consistent run, which gives the work function, has a Gaussian smearing of 0.06 eV, and k-points that span 60 Å or more. In its fixed potential we took the bands and their slopes at 27 k-points in r²SCAN, on a mesh that is 3 times as fine near the Fermi level. Our own script then continued each level linearly across its cell of that mesh, found the chemical potential at 300 K, and averaged the number of open channels over the electrons' energies. The bulk's values are calculated likewise, along the same direction. The nominal diameter and cross-section are those of a cylinder that holds the conductor's atoms at the bulk's mean volume for an atom. The excess energy is at 0 K, over as much of the bulk crystal as its atoms make. 1 fΩ m² is 10⁻¹⁵ Ω m², and one quantum is 77.5 µS.", "structure_found_by": "Of the round cuts of about this diameter through the crystal, we took the one that breaks the fewest bonds for its girth and keeps near the formula, by a count of bonds and not by DFT. It keeps r²SCAN's bulk lattice along its axis, in the shortest repeat. PBEsol relaxed all its atoms, both as cut and from a shaken start with no symmetry. The shaken one ended no lower, to within 6 meV, so r²SCAN then relaxed the other. Longer repeats and other packings weren't searched, so it needn't be the lowest form, and a real wire might reconstruct or break up. r²SCAN's relaxation has 0.1 eV of smearing, and k-points that span 80 Å or more. With those it also tried a start with parallel moments and one with mixed signs. No moment of 0.1 μB stayed that lowers the cell by 3 meV. r²SCAN's final run at that structure had no spin and a conductance along [10-10] of 0.763 per fΩ m². Another start ended 13 meV lower, with a largest moment of 0.05 μB and a conductance along [10-10] of 0.503 per fΩ m². On k-points that span 150 Å, a new start gained 13.2 meV at best. We then relaxed it once more, from that other start, with those k-points and the final run's smearing, and with each stage taking the last one's density. It then lay 14 meV below the first of those two states. The results are all at this last structure, where the other methods have no spin, unless a start from r²SCAN's moments, scaled up, ended over 3 meV lower, and a gain of under 30 meV held on denser k-points. Another magnetic order may be lower still.", "tests": "Our sums gave free electrons' exact conductance within 1% in one, two and three dimensions, but they can miscount at a node or a small gap, usually upwards, unless the mesh there is very fine. Several metals' bulk conductances are within about 1% of those that a second code, our DFT code, gave by another method, and CoSi's and CuAl2's within 3%. A finer mesh moved most tested bulks' by at most about 1%. In six wires, of Cu, Ru, Mo, NiAl, CoSi and NbAs, a cutoff of 600 eV, 5 Å more vacuum or denser k-points in the self-consistent run moved r²SCAN's conductance by at most 1.3%, its excess energy by 0.2% and its work function by 0.09 eV (2%). Two other settings matter more. ", "lab_check": "The conductance hasn't been checked against measurements. The work functions missed our check, on 24 clean faces of ten elements, in films of 1.5 nm or more, against Derry, Kern and Worth's recommended values (as arXiv:1902.07811 quotes them). On average r²SCAN's were 0.28 eV (5.9%) off, PBEsol's 0.20 eV (4.2%) and RPBE's 0.41 eV (8.7%), mostly too low, where our mark was 5%. Their changes between faces were 38 to 43% off, against a mark of 35%, though about 89% had the right sign.", "doubts": ["Some of these results are doubtful; see the notes after them."], "results": {"r²SCAN": {"ballistic_conductance_along": {"[10-10]": {"in_quanta_of_2e2_over_h": 1.99, "per_area_of_the_cross_section_per_fOhm_m2": 0.502, "the_bulk's_per_fOhm_m2": 0.558, "over_the_bulk's": 0.899, "quanta_with_the_chemical_potential_shifted_by_eV": {"-0.2": 2.93, "-0.1": 2.71, "+0.1": 1.46, "+0.2": 2.73}, "percent_in_the_up_spin": 50, "conductivity_over_the_bulk's_if_all_states_had_one_lifetime": 0.432}}, "density_of_states_at_the_chemical_potential_per_eV_and_atom_of_the_conductor": 0.603, "the_bulk's_density_of_states": 0.19, "work_function_eV": 4.4, "excess_energy_eV_per_atom": 0.902, "excess_energy_per_nominal_surface_J_m2": 1.56, "moments_in_the_atoms'_spheres_muB": {"least": -0.05, "most": 0.05, "sum": 0.0}}, "PBEsol": {"lengths_scaled_by": 1.0001, "ballistic_conductance_along": {"[10-10]": {"in_quanta_of_2e2_over_h": 3.13, "per_area_of_the_cross_section_per_fOhm_m2": 0.792, "the_bulk's_per_fOhm_m2": 0.591, "over_the_bulk's": 1.34, "quanta_with_the_chemical_potential_shifted_by_eV": {"-0.2": 2.85, "-0.1": 2.92, "+0.1": 2.23, "+0.2": 1.92}, "conductivity_over_the_bulk's_if_all_states_had_one_lifetime": 0.499}}, "density_of_states_at_the_chemical_potential_per_eV_and_atom_of_the_conductor": 0.874, "the_bulk's_density_of_states": 0.234, "work_function_eV": 4.34, "excess_energy_eV_per_atom": 0.906, "excess_energy_per_nominal_surface_J_m2": 1.56}, "RPBE": {"lengths_scaled_by": 1.0197, "ballistic_conductance_along": {"[10-10]": {"in_quanta_of_2e2_over_h": 3.39, "per_area_of_the_cross_section_per_fOhm_m2": 0.823, "the_bulk's_per_fOhm_m2": 0.618, "over_the_bulk's": 1.33, "quanta_with_the_chemical_potential_shifted_by_eV": {"-0.2": 2.9, "-0.1": 3.0, "+0.1": 1.89, "+0.2": 2.08}, "conductivity_over_the_bulk's_if_all_states_had_one_lifetime": 0.498}}, "density_of_states_at_the_chemical_potential_per_eV_and_atom_of_the_conductor": 1.05, "the_bulk's_density_of_states": 0.274, "work_function_eV": 4.23, "excess_energy_eV_per_atom": 0.712, "excess_energy_per_nominal_surface_J_m2": 1.18}}, "agreement_on_the_conductance_per_area": {"[10-10]": {"range_across_methods_as_percent_of_their_mean": 46, "it_is": "above the bulk's in some methods, and below it in others"}}, "inside_the_wire": {"about": "In r²SCAN. The shares of the conductance along [10-10] weigh each state by its projections on the atoms' spheres, which favour d orbitals.", "a_bond_joins_atoms_of_the_ideal_cut_within_A": 3.0, "percent_of_the_bulk's_bonds_lost": 35, "mean_change_in_a_bond's_length_percent": -1.0, "widest_distance_across_between_nuclei_A": 5.1, "percent_of_atoms_that_lost_a_bond": 93, "percent_of_the_conductance_on_those": 97}, "structure_in_r²SCAN": {"repeat_A": [[7.095, 0.0, 0.0]], "currents'_directions": {"[10-10]": [1.0, 0.0, 0.0]}, "atoms_A": [["Al", 0.0, 4.1, 7.101], ["Cu", 4.684, 4.101, 5.993], ["Cu", 2.411, 4.099, 8.209], ["Al", 4.783, 4.1, 8.601], ["Al", 2.312, 4.1, 5.602], ["Al", 3.547, 6.128, 7.102], ["Al", 3.548, 2.072, 7.101], ["Cu", 5.961, 6.189, 7.923], ["Cu", 1.134, 6.187, 6.281], ["Cu", 1.134, 2.011, 6.28], ["Cu", 5.961, 2.013, 7.922], ["Al", 5.897, 6.128, 5.53], ["Al", 1.197, 6.127, 8.673], ["Al", 1.198, 2.072, 8.672], ["Al", 5.898, 2.073, 5.53]]}, "notes_on_the_results": {"doubts": ["It has moments in r²SCAN, unlike the bulk in these runs. r²SCAN tends to overestimate a metal's moments, so they may be too large or spurious.", "Only r²SCAN's values are of a state with spin, as the other methods' final runs have none, which is part of their spread.", "In r²SCAN two starts ended in different states of the spins, and this is the lowest that we found."]}, "run_times": ["r²SCAN relaxation of a bulk crystal, in VASP, 2 runs (5 atoms): 97 to 263 s each on 16 vCPUs (AMD EPYC).", "r²SCAN bands of a bulk crystal, in VASP (5 atoms): 396 s on 32 vCPUs (AMD EPYC).", "PBEsol relaxation of a bulk crystal, in VASP, 2 runs (5 atoms): 46 to 96 s each on 16 vCPUs (AMD EPYC).", "PBEsol bands of a bulk crystal, in VASP (5 atoms): 164 s on 32 vCPUs (AMD EPYC).", "RPBE relaxation of a bulk crystal, in VASP, 2 runs (5 atoms): 24 to 106 s each on 16 vCPUs (Intel Xeon).", "RPBE bands of a bulk crystal, in VASP (5 atoms): 156 s on 32 vCPUs (AMD EPYC).", "PBEsol relaxation of a wire, in VASP, 2 runs (15 atoms): 138 to 150 s each on 32 vCPUs (AMD EPYC).", "r²SCAN relaxation of a wire, in VASP (15 atoms): 345 s on 32 vCPUs (Intel Xeon).", "r²SCAN single point of a wire, in VASP, 8 runs (15 atoms): 137 to 639 s each on 32 vCPUs (AMD EPYC, Intel Xeon).", "r²SCAN bands of a wire, in VASP, 2 runs (15 atoms): 566 to 1,019 s each on 32 vCPUs (AMD EPYC, Intel Xeon).", "r²SCAN single point of a bulk crystal, in VASP (5 atoms): 534 s on 16 vCPUs (AMD EPYC).", "PBEsol bands of a wire, in VASP, 2 runs (15 atoms): 292 to 345 s each on 32 vCPUs (AMD EPYC).", "PBEsol single point of a bulk crystal, in VASP (5 atoms): 192 s on 16 vCPUs (Intel Xeon).", "RPBE bands of a wire, in VASP, 2 runs (15 atoms): 221 to 250 s each on 32 vCPUs (AMD EPYC).", "RPBE single point of a bulk crystal, in VASP (5 atoms): 305 s on 16 vCPUs (AMD EPYC).", "r²SCAN relaxation and then bands of a wire, in VASP (15 atoms): 2,115 s on 32 vCPUs (Intel Xeon).", "PBEsol single point of a wire, in VASP (15 atoms): 71 s on 32 vCPUs (Intel Xeon).", "RPBE single point of a wire, in VASP (15 atoms): 88 s on 32 vCPUs (Intel Xeon)."]}